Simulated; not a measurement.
{"formula": "La2MgPd4As3", "space_group": "P-4m2", "property": "optical response and colour of a metal", "method": {"name": "r²SCAN", "program": "dft", "known_error": "In our tests on 21 metals, its reflectance near 633 nm missed the measured one by 4 percentage points in the median, but by 19 to 28 in copper, TiN and AuAl₂, and in an earlier test by 38 in VN."}, "notes": ["The spectrum is that of independent particles, without local fields or spin–orbit coupling. The free electrons' damping isn't calculated, but taken as 0.1 eV. The transitions between bands are smeared by 0.1 eV, and their lifetimes, which would smooth peaks and dips, are left out.", "A reflectance is a flat surface's at normal incidence, and the colour is that of its mirror reflection in daylight. They and ε are means over polarisations. The film is free-standing and has that mean ε, and the sunlight is AM1.5G. The sphere is far smaller than the wavelength, and a value for a range is a mean over photon energy.", "r²SCAN misplaces the f levels of La, so the transitions from or to them are unreliable.", "The lowest plasmon is taken as the first energy at which ε₁ rises through zero with an ε₂ under 2, or under 5 if that zero is sharp. The strongest peak of energy loss can lie far higher. Over 8 eV ε₁ often grazes zero, so the plasmon can be many eV wide, and another zero could have counted. Its energy hasn't been tested against measurement."], "values": {"unscreened_plasma_energy_of_free_electrons_eV": 2.96, "least_unscreened_plasma_energy_over_polarisations_eV": 2.51, "polarisation_of_plasmon_and_onset": "across c", "lowest_plasmon_eV": 13.09, "interband_onset_eV": null, "reflectance_percent": {"450 nm": 44, "550 nm": 42, "633 nm": 46, "650 nm": 47}, "permittivity_at_633_nm": {"ε1": 2.7, "ε2": 14}, "interband_ε2": {"0.5 eV": 52, "0.75 eV": 38, "1 eV": 23, "1.25 eV": 15, "1.5 eV": 15, "2 eV": 14, "3 eV": 12, "5 eV": 7.6}, "colour_CIELAB": {"L*": 72, "a*": 1, "b*": -1, "C*": 2}, "sunlight_absorbed_by_an_opaque_piece_percent": 50, "daylight_through_a_10_nm_film_percent": 33, "width_of_hyperbolic_range_eV": 0.0, "absorption_of_a_small_sphere_in_water_um2_per_um3": {"400 to 700 nm": 17, "700 to 1350 nm": 7.4}, "mean_interband_ε2_from_800_to_2500_nm": 27}, "structure": {"cell": {"a": 4.269, "c": 10.867}, "sites": [["La", "2g", 0, 0.5, 0.269], ["Mg", "1a", 0, 0, 0], ["Pd", "1c", 0.5, 0.5, 0.5], ["Pd", "1d", 0, 0, 0.5], ["Pd", "2g", 0, 0.5, 0.8613], ["As", "1b", 0.5, 0.5, 0], ["As", "2g", 0, 0.5, 0.6344]], "relaxed_in": "r²SCAN", "starting_structure": "a calculated one from the Alexandria database"}, "ground_state": {"method": "r²SCAN", "program": "dft", "energy_above_hull_meV_per_atom": 76, "magnetic_order": "none"}, "notes_on_the_results": {"notes": ["The free electrons' plasma energy is 2.96 eV (3.2 across c and 2.5 along c). The plasmon is given for light polarised across c, where the crystal conducts best. That polarisation's ε₁ first rises through zero at 1.27 eV, but with an ε₂ of 9.1 that is too damped to count as a plasmon. The lowest zero that is sharp, or has little loss, is the plasmon at 13.09 eV.", "For light polarised across c, the ε₂ of the transitions between bands is already over 1 at 0.3 eV, the lowest energy that is looked at, so no onset is given. A clear window, in which it stays under 1 just above the plasmon, is looked for only where the plasmon lies under 5 eV.", "At 633 nm, by axis, ε is 5.8 + 14i across c and −3.3 + 13i along c. Depending on the polarisation, it reflects 43% across c and 53% along c, a contrast of 9 points by the unrounded values.", "Between 0.5 and 5 eV, a small sphere of it in water absorbs with its most prominent peak at 1.25 eV, where its cross-section for each volume is 10 μm² per μm³ and ε is −0.94 + 9.4i for the polarisation that absorbs most. By 5 eV that cross-section has risen further, to 50. The sphere's plasmon needs ε₁ near −3.5 and a small ε₂.", "From 1.62 eV to 2.11 eV, ε₁ is negative for one polarisation and positive for another, and that is the widest of several such stretches. But to count as hyperbolic it has to be larger in size than ε₂ in both, and no such range is 0.05 eV wide. Within that stretch it comes nearest at 1.84 eV, where ε is 7.2 + 14i across c and −6.3 + 17i along c."]}, "run_times": {"this_property": ["r²SCAN single point with independent-particle optics (10 atoms, 294 k-points, 147-point k-mesh for the optics, 179 bands, k·p interpolation between the k-points): 1.9 min on 4 vCPUs (AMD EPYC)."]}}